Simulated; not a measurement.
{"formula": "Ge2OF4", "space_group": "Cc", "property": "band gap under pressure", "method": {"name": "r²SCAN+rVV10, from cells of slightly less and more volume with the shape and atoms relaxed, at 0 K", "program": "dft", "known_error": "In our tests of r²SCAN on nine mostly stiff crystals without moments, the gap's dE/d ln V was on average 1.0 eV from the measured one and its dE/dP 7 meV per GPa, though a soft crystal's error per GPa can be many times that."}, "notes": ["Its molecules, chains or layers are only weakly bound to one another, so the modulus, and any slope per GPa, is rough.", "The remaining notes are on the crystal's structure and ground state.", "The gap of a halide in r²SCAN+rVV10 is typically 25 to 35% too narrow, by our tests."], "caution": "Some of these results are doubtful; see the notes after them.", "structure": {"cell": {"a": 5.458, "b": 18.703, "c": 5.25, "beta": 121.46}, "sites": [["Ge", "4a", 0, 0.0539, 0], ["Ge", "4a", 0.0361, 0.335, 0.6985], ["O", "4a", 0.249, 0.1264, 0.1844], ["F", "4a", 0.0463, 0.3283, 0.3803], ["F", "4a", 0.1176, 0.253, 0.8659], ["F", "4a", 0.2304, 0.0105, 0.8584], ["F", "4a", 0.3431, 0.3844, 0.9287]], "relaxed_in": "r²SCAN+rVV10", "starting_structure": "a calculated one from the Alexandria database"}, "values": {"gap_slope_with_pressure_meV_per_GPa": -189, "gap_slope_with_log_volume_eV": 2.1, "least_direct_gap_slope_with_log_volume_eV": 1.69, "hydrostatic_bulk_modulus_GPa": 11.1}, "ground_state": {"method": "r²SCAN+rVV10", "program": "dft", "energy_above_hull_meV_per_atom": 121, "band_gap_eV": 4.3, "magnetic_order": "none"}, "notes_on_the_results": {"notes": ["With 2% less and more volume (steps of 0.02 in ln V), and the shape and atoms relaxed, the pressure changes by +0.24 and −0.21 GPa, which is a bulk modulus of 11.1 GPa. Each 1% of volume changes a by 0.60%, b by 0.10% and c by 0.37%, and the angles too.", "The r²SCAN+rVV10 gap changes by −43 meV when squeezed and by +41 meV when stretched, so dE/d ln V is 2.10 eV and dE/dP is −189.2 meV per GPa.", "The least direct gap changes by −35 meV when squeezed and by +33 meV when stretched, so its dE/d ln V is 1.69 eV and its dE/dP is −152.5 meV per GPa.", "In this method a strain lowers the structure's energy, so it is mechanically unstable, and these results are for it with its symmetry kept.", "The remaining notes are on the crystal's structure and ground state.", "The crystal's relaxation moved far from the starting structure."]}, "run_times": {"this_property": ["r²SCAN+rVV10 relaxation in a fixed cell, 9 runs (14 atoms, 189 k-points): from 7 s (1 step) to 45 s (9 steps) on 16 vCPUs (AMD EPYC), summing to 3.7 min.", "r²SCAN+rVV10 single point with band energies, 3 runs (14 atoms, 48 k-points): from 8 s (bands at 41 k-points) to 9 s (bands at 54 k-points) on 16 vCPUs (AMD EPYC), summing to 25 s.", "Together these used 66 vCPU-minutes."]}}